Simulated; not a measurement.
{"formula": "Hf2Mn3Ru", "space_group": "P6_3/mmc", "property": "altermagnetism and spin splitting", "method": {"name": "r²SCAN", "program": "dft", "known_error": "Its classing of a given order agreed with a second analysis for all 137 antiferromagnets in our tests, so it is as sure as the calculated order and structure."}, "notes": ["These values belong to the calculated collinear order, which may well not be the real one, and another order would have others.", "The values leave out spin–orbit coupling.", "The remaining notes are on the crystal's structure and ground state.", "r²SCAN can give a metal moments that are too large, or that the real one lacks, and can choose the wrong order."], "caution": "The crystal's structure or ground state is in some doubt; see the notes after the results.", "values": {"is_altermagnet": false, "largest_spin_moment_within_a_sphere_μB": 2.92, "best_other_order_less_best_altermagnet_meV_per_magnetic_atom": -27}, "structure": {"cell": {"a": 5.068, "c": 8.43}, "sites": [["Hf", "4f", "1/3", "2/3", 0.0678], ["Mn", "6h", 0.8293, 0.6586, 0.25], ["Ru", "2a", 0, 0, 0]], "relaxed_in": "r²SCAN", "starting_structure": "a calculated one from the Alexandria database"}, "ground_state": {"method": "r²SCAN", "program": "dft", "energy_above_hull_meV_per_atom": 72, "magnetic_order": "antiferromagnetic"}, "notes_on_the_results": {"notes": ["In the calculated order, spins are opposed in 2/3 of the Mn–Mn pairs at 2.47 Å and in none at 2.60 Å. The real crystal's pattern can be another.", "It isn't an altermagnet, since a translation takes one spin's atoms to the other's, which makes the two spins' bands the same at every k-point. Of the orders that were searched, the best altermagnet lies 27 meV per Mn higher. That compares the best order of each sort on the structure and k-points of the search's rougher runs, and so leaves out what each gains by relaxing.", "The remaining notes are on the crystal's structure and ground state.", "A non-collinear magnetic order, of which none was calculated, is likely to be lower.", "In its magnetic order, a distortion strains the crystal by up to 1.2% and shifts atoms by up to 0.04 Å, which is averaged out in the structure that is given."]}}